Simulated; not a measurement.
{"subject": "A step of wet etching: the Ta–O bond of TaO(OH)₂–OTaO(OH)₂, attacked in water by H₃O⁺ (hydrolysis), with 6 further water molecules", "context": "The cluster is a free molecule that stands for one site of Ta₂O₅, with no lattice to hold it. A metal starts with at most four neighbours here, fewer than it has in many solids, and so may react far more easily than its film. Its levels include its uptake of water, which is taken to be fast, so they aren't like for like with a nonmetal's. It can take up only the case's own few waters, which it shares with any second metal, so it may still have too few. The etchant is met in acid baths. Clusters and etchants are crossed systematically, so this needn't be a workable etch, and one step's rate isn't a film's etch rate.", "cluster_smiles": "[O]=[Ta]([OH])([OH])[O:2][Ta:1](=[O])([OH])[OH]", "etchant_smiles": "[OH3+:3]", "numbered_atoms": "1 is the centre, 2 leaves it, and 3 or an atom like it attacks. Protons on N, O, S and halogens are free to move, so the names are of the starting forms.", "total_charge": 1, "method": {"search": "A learned potential (OrbMol-v2), with a correction for the solvent that we fitted to DFT, searched at random for the complexes, intermediates and saddles, with protons passing directly or by way of the other molecules. It kept only paths on which the named etchant breaks the named bond, though a water may bind the centre too, and which leave the cluster's other bonds whole. So an attack by another of the molecules, on another bond or on a capping group may be faster. It also left out structures with a further bridge to a metal, which can be much lower. Most of that search ran on a quicker network that we taught to copy the potential, which then refined the lowest. A second search tried more of the waters on each metal, and other ways of sharing them and their protons, at the minima and saddles of the likelier paths, and a third did so again at those that then seemed to decide the barrier. DFT converged those that seemed clearly lower, and ωB97M-V chose among them. B3LYP-D4 binds each of a metal's ligands about 10 kJ/mol more weakly than ωB97M-V. That, and its liking for H₃O⁺, were then allowed for in choosing those forms, the paths and the side wells. All structures are closed shells, so no path by way of radicals, or of the solid's own electrons and holes, was searched.", "structures_and_vibrations": "B3LYP-D4 in PySCF, in a C-PCM continuum of water with SMD's radii (but at least 2 Å for metals), then converged the lowest candidates, followed each saddle downhill to both its ends by relaxations in short steps, and gave the vibrations, by differences of its forces. Its basis is def2-SVP on H to F, and def2-TZVP on heavier atoms without the main groups' f functions, with diffuse functions on N, chalcogens and halogens. Every structure, vibration and energy here is from DFT or beyond. ", "energies": "Final energies are single points by PySCF, in the def2-TZVPD basis with density fitting, in SMD's continuum of water at 25 °C, with SMD18's radii for Br and I and at least 2 Å for each metal. Elements past Kr have def2's scalar-relativistic core potentials, and there is no other relativity, no spin–orbit coupling and no counterpoise correction. The second continuum is C-PCM, with 1.2 times the van der Waals radii (1.32 Å for H, and at least 2.4 Å for metals) and no surface tensions. The values in a vacuum are on the same structures. There most ions with two or more negative charges don't bind their last electrons, which only the basis holds in. CCSD(T) is a composite estimate of its basis limit in a vacuum, with ωB97M-V's solvation energy added: Hartree–Fock in quadruple zeta, MP2's correlation extrapolated from triple and quadruple zeta (both by PySCF), and Psi4's DLPNO-CCSD(T) less its local MP2 in triple zeta, with its normal cut-offs, but for a tight one on pairs and looser ones on triples. The bases are jun-cc-pV(n+d)Z for H, B to F and Al to Cl, cc-pwCVnZ for the d block, and aug-cc-pwCVnZ less its highest diffuse shell for the heavier p block, with core potentials from Cu on. The d block's outer cores and the heavier p block's d shells are correlated, and other cores are frozen. On 14 small reactions of ours, the local approximation was 0.014 eV (0.6% of their mean size) from canonical CCSD(T) on average, and at most 0.04 eV (3%), and bound every complex a little too weakly.", "charges_and_bond_orders": "Charges, Wiberg's bond orders (both in intrinsic atomic orbitals) and frontier levels are ωB97M-V's in SMD. Atoms are numbered by their lines in that point's own structure, and angles are in degrees.", "free_energies": "A free energy adds to each method's energy the zero-point and thermal terms of a rigid rotor and harmonic oscillator, with Grimme's free-rotor entropy for soft modes, at 1 mol/L. Each state is the lowest arrangement that was found for it, with no symmetry number or entropy of conformers, so values are for one bond. Changes of conformer and of hydrogen bonds, the moves of protons away from an intermediate's centre or within the reactants' and products' complexes, and a metal's uptake of water are all taken to be fast.", "barriers_and_rates": "The barrier is the largest rise in free energy along the path, from the separate reactants, their complex, or any intermediate that is reached before that rise's top. B3LYP-D4, with estimated thermal terms, judges which minima off the path are so reached. But where such a minimum seemed deep enough to raise the barrier, and its way in lay within about 30 kJ/mol of that top, ωB97M-V at 25 °C settles it for all methods. Every method's barrier is along the path that is lowest by ωB97M-V, which needn't be its own lowest. Rates are Eyring's, with no tunnelling or recrossing. The continuum is that of pure water at 25 °C at every temperature, which is a rough stand-in for a hot or concentrated bath, and its own entropy is counted in the energy. Bringing molecules together costs a gas's entropy here, so a barrier from the separate reactants probably grows too fast with temperature, by roughly 15 kJ/mol in 100 K, and these rates give no reliable activation energy."}, "known_errors": "These calculations missed their check against measurements, in every method. On 31 measured rates of molecules in water, ωB97M-V's barriers are 13 kJ/mol (17%) off on average, which is over a hundredfold in rate. It orders 49 of 53 clearly different pairs of molecules' rates rightly, but its differences are about as far off as the measured ones are large. Against 19 etch rates of Si, Ge and their compounds, each taken as one site's barrier, it's 27 kJ/mol (30%) off, and orders only 16 of 21 clear pairs rightly, so it doesn't predict selectivities. Its 22 activation energies are 30 kJ/mol (51%) too low on average. No molecule tested an oxidation, fluoride's attack on Si, or any bond of Si or Ge but Si–O, and nothing tested HfO₂, ZrO₂, a low-k film or any III–V compound but AlN. For metals, ωB97M-V's barriers are 15 kJ/mol (29%) too low on average for eight exchanges on dissolved Al and Ga. Against nine etch rates of metals' oxides they are 44 (54%) too low, and order only 8 of 14 clear pairs rightly. Water's own path also runs in such a bath, so a barrier above water's doesn't mean that this etchant slows the step. In our own tests, three new searches in place of the one, with an earlier and less thorough way of following them up, moved 102 barriers by 4 kJ/mol (6%) on average, 13 of them by over 10, and by at most 26. Converging and vibrating the structures again in a triple-zeta basis on every atom moved 21 smaller cases' barriers by 1.2 kJ/mol (1.4%) on average, and by at most 4. The forces leave out the grid's response. Adding it, on a finer grid, moved 34 structures' free energies by 0.3 kJ/mol on average (0.4% of a typical barrier), and by at most 3.", "separate_reactants": {"about": "The zero of every level is the cluster alone at 1 mol/L, and the etchant together with its waters at 1 mol/L, each in the continuum. Its metal has taken up no more water there, so the other levels include any that it then binds. The etchant's waters are arranged as in a further search, for forms with fewer hydrogen bonds, whose softer vibrations lower the free energy. ", "cluster": {"centre": "Ta6", "centre's_charge": 2.02, "centre's_neighbours": [{"atoms": "Ta6–O5", "group": "O(Ta), which leaves", "length_ang": 1.925, "bond_order": 0.86, "charge": -0.82, "hydrogen_bonds_accepted": 0}, {"atoms": "Ta6–O7", "group": "O", "length_ang": 1.758, "bond_order": 1.72, "charge": -0.82, "hydrogen_bonds_accepted": 0, "angle_from_the_leaving_atom": 108}, {"atoms": "Ta6–O8", "group": "OH", "length_ang": 1.923, "bond_order": 0.92, "charge": -0.82, "hydrogen_bonds_accepted": 0, "angle_from_the_leaving_atom": 110}, {"atoms": "Ta6–O9", "group": "OH", "length_ang": 1.923, "bond_order": 0.91, "charge": -0.82, "hydrogen_bonds_accepted": 0, "angle_from_the_leaving_atom": 110}], "highest_filled_eV": -11.182, "lowest_empty_eV": 0.544}, "etchant_with_its_waters": {"molecules": "H₃O⁺ + 6 H₂O", "highest_filled_eV": -11.662, "imaginary_modes_counted_as_real_per_cm": ["61i", "9i"]}}, "mechanism": "hydrolysis, in which the metal's uptake of water isn't counted as a step of its own", "lowest_path_found": [{"point": "the reactants' complex", "molecules": "Ta₂H₁₃O₁₁⁺ + 3 H₂O", "free_energy_at_25_C_kJ_per_mol": {"ωB97M-V": -119.8, "PBE0-D3(BJ)": -91.0, "r²SCAN-D4": -114.5, "LC-ωPBE-D3(BJ)": -117.3, "ωB97M-V in C-PCM": -170.7}, "energy_without_thermal_terms_by_ωB97M-V_kJ_per_mol": -213.9, "centre": "Ta6", "centre's_charge": 2.0, "centre's_neighbours": [{"atoms": "Ta6–O5", "group": "O(Ta), which leaves", "length_ang": 1.931, "bond_order": 0.84, "charge": -0.79, "hydrogen_bonds_accepted": 0}, {"atoms": "Ta6–O7", "group": "OH", "length_ang": 1.908, "bond_order": 0.98, "charge": -0.8, "hydrogen_bonds_accepted": 0, "angle_from_the_leaving_atom": 99}, {"atoms": "Ta6–O8", "group": "OH", "length_ang": 1.913, "bond_order": 0.97, "charge": -0.8, "hydrogen_bonds_accepted": 0, "angle_from_the_leaving_atom": 94}, {"atoms": "Ta6–O9", "group": "OH", "length_ang": 1.927, "bond_order": 0.94, "charge": -0.79, "hydrogen_bonds_accepted": 0, "angle_from_the_leaving_atom": 157}, {"atoms": "Ta6–O11", "group": "OH₂", "length_ang": 2.251, "bond_order": 0.32, "charge": -0.72, "hydrogen_bonds_accepted": 0, "angle_from_the_leaving_atom": 80}, {"atoms": "Ta6–O13", "group": "OH₂", "length_ang": 2.227, "bond_order": 0.34, "charge": -0.72, "hydrogen_bonds_accepted": 0, "angle_from_the_leaving_atom": 80}]}, {"point": "saddle 1", "what": "Between the two ends of its descents, Ta6–O5 breaks.", "unstable_mode_per_cm": "130i", "that_mode_mostly_changes": ["O5–Ta6"], "free_energy_at_25_C_kJ_per_mol": {"ωB97M-V": -53.7, "PBE0-D3(BJ)": -30.9, "r²SCAN-D4": -49.0, "LC-ωPBE-D3(BJ)": -50.9, "ωB97M-V in C-PCM": -84.7}, "energy_without_thermal_terms_by_ωB97M-V_kJ_per_mol": -144.2, "centre": "Ta6", "centre's_charge": 1.95, "centre's_neighbours": [{"atoms": "Ta6–O5", "group": "OH(Ta), which leaves", "length_ang": 3.066, "bond_order": 0.05, "charge": -0.81, "hydrogen_bonds_accepted": 1}, {"atoms": "Ta6–O7", "group": "OH", "length_ang": 1.963, "bond_order": 0.8, "charge": -0.79, "hydrogen_bonds_accepted": 1, "angle_from_the_leaving_atom": 79}, {"atoms": "Ta6–O8", "group": "OH", "length_ang": 2.011, "bond_order": 0.67, "charge": -0.83, "hydrogen_bonds_accepted": 1, "angle_from_the_leaving_atom": 75}, {"atoms": "Ta6–O9", "group": "OH₂", "length_ang": 2.237, "bond_order": 0.34, "charge": -0.71, "hydrogen_bonds_accepted": 0, "angle_from_the_leaving_atom": 86}, {"atoms": "Ta6–O12", "group": "OH", "length_ang": 1.955, "bond_order": 0.82, "charge": -0.84, "hydrogen_bonds_accepted": 0, "angle_from_the_leaving_atom": 64}, {"atoms": "Ta6–O13", "group": "O", "length_ang": 1.752, "bond_order": 1.79, "charge": -0.76, "hydrogen_bonds_accepted": 0, "angle_from_the_leaving_atom": 175}], "other_imaginary_modes_counted_as_real_per_cm": ["22i"]}, {"point": "the products' complex", "molecules": "TaH₇O₆ + TaH₈O₆⁺ + 2 H₂O", "free_energy_at_25_C_kJ_per_mol": {"ωB97M-V": -87.2, "PBE0-D3(BJ)": -57.8, "r²SCAN-D4": -85.2, "LC-ωPBE-D3(BJ)": -87.2, "ωB97M-V in C-PCM": -130.3}, "energy_without_thermal_terms_by_ωB97M-V_kJ_per_mol": -177.5, "centre": "Ta6", "centre's_charge": 2.01, "centre's_neighbours": [{"atoms": "Ta6–O5", "group": "OH(Ta), which leaves", "length_ang": 4.116, "bond_order": 0, "charge": -0.82, "hydrogen_bonds_accepted": 1}, {"atoms": "Ta6–O7", "group": "OH₂", "length_ang": 2.192, "bond_order": 0.38, "charge": -0.71, "hydrogen_bonds_accepted": 0}, {"atoms": "Ta6–O8", "group": "OH", "length_ang": 1.939, "bond_order": 0.9, "charge": -0.8, "hydrogen_bonds_accepted": 0}, {"atoms": "Ta6–O9", "group": "OH", "length_ang": 1.991, "bond_order": 0.73, "charge": -0.81, "hydrogen_bonds_accepted": 1}, {"atoms": "Ta6–O10", "group": "OH₂", "length_ang": 2.169, "bond_order": 0.41, "charge": -0.72, "hydrogen_bonds_accepted": 0}, {"atoms": "Ta6–O11", "group": "OH", "length_ang": 1.894, "bond_order": 1.03, "charge": -0.77, "hydrogen_bonds_accepted": 0}, {"atoms": "Ta6–O13", "group": "OH", "length_ang": 1.918, "bond_order": 0.97, "charge": -0.77, "hydrogen_bonds_accepted": 0}]}], "barrier": {"at_25_C_kJ_per_mol": {"ωB97M-V": 66.2, "PBE0-D3(BJ)": 60.1, "r²SCAN-D4": 65.5, "LC-ωPBE-D3(BJ)": 66.4, "ωB97M-V in C-PCM": 86.0}, "range_over_the_methods_kJ_per_mol": 25.9, "that_range_as_percent_of_ωB97M-V's_barrier": 39, "by_ωB97M-V_it_runs": "from the reactants' complex to saddle 1", "its_parts_by_ωB97M-V_kJ_per_mol": {"energy_in_a_vacuum": 122.4, "the_continuum": -52.7, "zero_point_energy": -0.4, "thermal_enthalpy": -0.3, "minus_T_times_entropy": -2.8}, "the_same_rise_by_the_structures'_B3LYP-D4_kJ_per_mol": 60.3}, "rates": [{"celsius": 25, "barrier_by_ωB97M-V_kJ_per_mol": 66.2, "log10_of_the_rate_per_second_with_1_mol_per_L_of_etchant": {"ωB97M-V": 1.2, "PBE0-D3(BJ)": 2.3, "r²SCAN-D4": 1.3, "LC-ωPBE-D3(BJ)": 1.2, "ωB97M-V in C-PCM": -2.3}}, {"celsius": 80, "barrier_by_ωB97M-V_kJ_per_mol": 66.2, "log10_of_the_rate_per_second_with_1_mol_per_L_of_etchant": {"ωB97M-V": 3.1, "PBE0-D3(BJ)": 4.0, "r²SCAN-D4": 3.2, "LC-ωPBE-D3(BJ)": 3.0, "ωB97M-V in C-PCM": 0.1}}, {"celsius": 160, "barrier_by_ωB97M-V_kJ_per_mol": 66.7, "log10_of_the_rate_per_second_with_1_mol_per_L_of_etchant": {"ωB97M-V": 4.9, "PBE0-D3(BJ)": 5.6, "r²SCAN-D4": 5.0, "LC-ωPBE-D3(BJ)": 4.9, "ωB97M-V in C-PCM": 2.5}}], "net_reaction": {"about": "That bond's reaction with the neutral reagent, between separate molecules in the continuum with no explicit water, each at 1 mol/L but for water, which is pure. Against eight measured equilibria, ωB97M-V's net reactions are 28 kJ/mol (109%) too favourable for the four in which HF replaces a borate's OH, and 6 (47%) off on average for the rest.", "smiles": "O + [O]=[Ta]([OH])([OH])[O][Ta](=[O])([OH])[OH] >> [O]=[Ta]([OH])([OH])[OH] + [O]=[Ta]([OH])([OH])[OH]", "free_energy_at_25_C_kJ_per_mol": {"ωB97M-V": 5.1, "PBE0-D3(BJ)": 6.6, "r²SCAN-D4": 5.2, "LC-ωPBE-D3(BJ)": 6.6, "CCSD(T)": 13.6, "ωB97M-V in C-PCM": 5.5}, "energy_without_thermal_terms_by_ωB97M-V_kJ_per_mol": 28.0}, "starts_in_the_search": 11490, "series": ["MO(OH)₂–OMO(OH)₂, in which what changes is the element M", "TaO(OH)₂–OTaO(OH)₂ with each etchant"], "structures_ang": {"the separate cluster": ["O -0.142 1.440 -2.378", "Ta -0.532 1.682 -0.681", "O -2.404 2.093 -0.513", "O 0.510 3.146 0.005", "O -0.118 0.062 0.274", "Ta 0.558 -1.716 0.570", "O 1.246 -2.305 -0.937", "O -0.866 -2.887 1.118", "O 1.922 -1.690 1.924", "H -3.028 2.115 -1.255", "H 1.171 3.635 -0.509", "H -1.169 -3.655 0.610", "H 2.852 -1.922 1.772"], "the reactants' complex": ["O -1.301 -1.665 -1.983", "Ta -1.379 -1.231 -0.079", "O -2.953 -2.332 0.272", "O -2.634 0.345 -0.070", "O -0.015 0.118 -0.307", "Ta 0.907 1.800 -0.079", "O 0.791 1.930 1.821", "O 2.642 0.998 -0.168", "O 1.350 3.639 -0.447", "O 2.425 -1.554 0.875", "O -1.222 2.528 -0.133", "O -1.325 -0.785 2.133", "O 0.697 1.781 -2.296", "O -0.142 -2.629 0.543", "O 0.470 -0.448 -3.622", "O 1.162 -0.463 3.041", "H -3.890 -2.102 0.333", "H -3.540 0.281 0.263", "H 2.715 0.055 0.121", "H 1.104 4.285 -1.124", "H 3.101 -2.247 0.903", "H 0.947 1.140 2.397", "H -1.881 -2.345 -2.359", "H -1.884 1.762 -0.127", "H -1.476 3.134 -0.846", "H -1.795 0.027 2.382", "H -0.415 -0.718 2.539", "H 0.639 0.917 -2.821", "H 1.190 2.425 -2.827", "H 1.582 -2.005 0.630", "H -0.233 -3.121 1.372", "H 1.293 -0.960 -3.611", "H -0.165 -0.962 -3.059", "H 1.768 -0.912 2.401", "H 1.467 -0.687 3.933"], "saddle 1": ["O 0.154 1.748 -0.082", "Ta -1.540 0.707 0.897", "O -0.814 1.275 2.539", "O -2.560 2.261 0.414", "O -0.370 -0.886 0.687", "Ta 1.602 -1.517 -1.573", "O 0.096 -0.750 -2.571", "O 2.121 0.323 -0.949", "O 3.038 -2.100 0.041", "O 1.654 1.082 3.442", "O -3.297 2.291 -2.263", "O 0.609 -3.046 -0.866", "O 2.707 -2.038 -2.829", "O -1.976 0.159 -1.206", "O 1.771 -1.397 2.232", "O -3.032 -0.324 1.542", "H 0.123 1.275 2.903", "H -2.926 2.498 -0.465", "H 0.942 1.204 -0.426", "H 3.917 -1.690 -0.010", "H 2.272 1.695 3.016", "H 0.139 -0.523 -3.512", "H 1.845 0.198 3.044", "H -2.447 0.843 -1.741", "H 2.671 -1.885 0.954", "H 0.861 -3.961 -1.062", "H -2.856 2.868 -2.907", "H 2.923 0.469 -0.426", "H -4.213 2.211 -2.572", "H -1.215 -0.188 -1.758", "H -0.068 2.403 -0.762", "H 1.582 -2.108 2.865", "H 0.923 -1.240 1.735", "H -3.964 -0.130 1.361", "H -0.673 -1.727 0.309"], "the products' complex": ["O -0.396 -1.652 1.663", "Ta -0.058 -2.858 0.087", "O 0.179 -4.312 1.349", "O 0.653 -3.939 -1.369", "O 1.759 -1.953 0.102", "Ta 1.080 2.082 0.548", "O 2.130 0.294 1.259", "O 2.675 2.968 -0.108", "O 1.078 0.970 -1.102", "O -0.620 0.878 1.153", "O -0.236 3.346 0.042", "O -2.590 0.584 -0.644", "O 1.413 2.673 2.342", "O -0.521 -1.107 -1.149", "O -2.188 3.025 -1.823", "O -1.906 -3.236 -0.362", "H -0.041 -4.229 2.289", "H 1.578 -4.091 -1.608", "H 2.948 2.946 -1.037", "H 1.901 0.756 -1.567", "H -3.510 0.414 -0.391", "H 2.220 0.138 2.212", "H -0.487 -0.100 1.393", "H 1.991 -0.615 0.797", "H -0.959 3.278 -0.633", "H -2.587 1.428 -1.155", "H -1.424 0.884 0.567", "H 1.982 2.408 3.079", "H 2.353 -2.068 -0.654", "H -1.401 -0.666 -1.062", "H 0.141 -0.349 -1.145", "H -2.903 3.682 -1.823", "H -1.845 3.023 -2.732", "H -2.487 -2.825 -1.018", "H 0.077 -1.780 2.498"]}, "run_times": ["search by a learned potential (OrbMol-v2) plus a model of solvation (35 atoms): 883 s on 32 vCPUs (AMD EPYC).", "convergence of saddles, with the descents to their ends, by B3LYP-D4 in C-PCM water, in PySCF, 2 runs (35 atoms): 1,217 to 2,370 s each on 16 vCPUs (AMD EPYC).", "relaxation of the lowest candidates by B3LYP-D4 in C-PCM water, in PySCF, 4 runs (35 atoms): 639 to 1,425 s each on 16 vCPUs (AMD EPYC, Intel Xeon).", "search by a learned potential (OrbMol-v2) plus a model of solvation, 5 runs (13 to 35 atoms): 181 to 996 s each on 16 vCPUs (AMD EPYC, Intel Xeon).", "vibrations by B3LYP-D4 in C-PCM water, in PySCF, 4 runs (35 atoms): 1,966 to 2,408 s each on 32 vCPUs (AMD EPYC, Intel Xeon).", "def2-TZVPD single points in PySCF, in four functionals in SMD water, and in ωB97M-V also in C-PCM and a vacuum, 5 runs (35 atoms): 1,827 to 2,246 s each on 8 vCPUs (AMD EPYC, Intel Xeon).", "relaxation of the lowest candidates by B3LYP-D4 in C-PCM water, in PySCF (13 atoms): 449 s on 8 vCPUs (AMD EPYC).", "vibrations by B3LYP-D4 in C-PCM water, in PySCF, 2 runs (13 to 22 atoms): 232 to 265 s each on 16 vCPUs (AMD EPYC).", "relaxation of the lowest candidates by B3LYP-D4 in C-PCM water, in PySCF, 3 runs (3 to 22 atoms): 17 to 239 s each on 4 vCPUs (AMD EPYC).", "search by a learned potential (OrbMol-v2) plus a model of solvation, 2 runs (3 to 8 atoms): 10 to 170 s each on 4 vCPUs (AMD EPYC).", "vibrations by B3LYP-D4 in C-PCM water, in PySCF, 2 runs (3 to 8 atoms): 7 to 147 s each on 4 vCPUs (AMD EPYC).", "def2-TZVPD single points in PySCF, in four functionals in SMD water, and in ωB97M-V also in C-PCM and a vacuum, 4 runs (3 to 22 atoms): 18 to 389 s each on 4 vCPUs (AMD EPYC, Intel Xeon)."]}